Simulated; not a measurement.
{"material": "amorphous Ti₀.₆Sc₀.₄O₁.₈ on monolayer WS₂", "family": "amorphous insulators on monolayer channels", "design": {"channel": "WS2", "host": "Ti", "guest": "Sc", "share": 0.4, "nitrogen": 0}, "what": "one cell of amorphous Ti₀.₆Sc₀.₄O₁.₈", "formula": "Sc16Ti24O72", "method": "Quenched from the melt with the learned potential PET-MAD, which also gave the vibrations, and relaxed with its cell in r²SCAN (our DFT code). The gap with vibrations is from one snapshot, so its difference from the gap at rest is noisy. A gap is at Γ. It passes over one filled level for every 20 anions, and up to as many empty ones that are spread over fewer than ten atoms. The optical permittivity is from r²SCAN in VASP.", "check_against_measurements": {"summary": "This method failed its check, against 20 barriers for holes by photoemission on MoS₂ and WS₂ of one or more layers. A change of insulator was 1.31 eV off (root mean square), where 0.5 was allowed and predicting no change gives 1.28. The values were 1.0 eV off, and the worst, one each of TiO₂ and ZnO, 2.5 eV. Three changes of channel on silica were 0.95 eV off, against 0.57. Six conduction edges by internal photoemission were from 0.4 eV too low to 1.4 eV too high. These figures are from before hydrogen was tethered to the anions in the melt. The channel's gap, which the barrier for electrons subtracts, is unchecked, as are the density, the permittivity and the bonds.", "properties": {}}, "caveats": ["By our own rule, a cell is partly crystallised if its cations' strongest Bragg peak is over half a perfect crystal's. Glassy ones have 0.15 to 0.4 of it, and some lie between.", "The hybrid's gaps of these glasses can miss those of real films by about 2 eV either way. Silica's is 9.9 eV against a measured 8.9 (Afanas'ev and Stesmans, 2000)."], "quench_ps": 14.7, "partly_crystallised": false, "density_g_cm3": 3.418, "optical_permittivity_zz": 4.434, "gap_ev": {"r2scan": 3.388, "hse06": 4.621, "dielectric_dependent_pbe0": 5.147, "dielectric_dependent_pbe0_with_vibrations": 4.889}, "cations": {"Sc": {"anions_around": 5.938, "median_bond_angstrom": 2.114}, "Ti": {"anions_around": 5.375, "median_bond_angstrom": 1.933}}, "largest_force_left_ev_angstrom": 0.039, "structure_from_learned_potential": {"lattice_angstrom": [[11.357, 0.0, 0.0], [0.0, 11.357, 0.0], [0.0, 0.0, 11.357]], "sites_fractional": [["O", 0.0013, 0.0281, 0.719], ["Sc", 0.4908, 0.571, 0.2622], ["Sc", 0.8955, 0.7025, 0.8504], ["Sc", 0.1661, 0.2426, 0.4466], ["Ti", 0.1067, 0.304, 0.7021], ["O", 0.1259, 0.0913, 0.3557], ["O", 0.3138, 0.978, 0.422], ["O", 0.1766, 0.1763, 0.6165], ["Ti", 0.7482, 0.3805, 0.2469], ["O", 0.3411, 0.8668, 0.2022], ["O", 0.3677, 0.8625, 0.9097], ["Ti", 0.6537, 0.1894, 0.4586], ["Sc", 0.667, 0.1843, 0.7933], ["O", 0.0996, 0.3829, 0.5577], ["O", 0.6153, 0.3037, 0.3362], ["O", 0.1157, 0.3544, 0.3015], ["O", 0.1973, 0.2291, 0.8347], ["O", 0.2084, 0.033, 0.1349], ["O", 0.4293, 0.7795, 0.5448], ["Sc", 0.8845, 0.1342, 0.6268], ["Ti", 0.5687, 0.7197, 0.4778], ["Ti", 0.181, 0.0349, 0.7085], ["Sc", 0.7305, 0.9078, 0.0568], ["Sc", 0.4009, 0.9767, 0.0781], ["O", 0.5241, 0.2994, 0.821], ["O", 0.6507, 0.8799, 0.4927], ["Ti", 0.9454, 0.3986, 0.4779], ["O", 0.2443, 0.7559, 0.3949], ["O", 0.9224, 0.4496, 0.1716], ["Sc", 0.9135, 0.0013, 0.878], ["O", 0.0051, 0.1135, 0.97], ["Ti", 0.2911, 0.0685, 0.2933], ["O", 0.848, 0.9637, 0.5566], ["O", 0.3286, 0.6261, 0.2068], ["O", 0.5873, 0.7242, 0.3088], ["O", 0.9568, 0.5846, 0.7167], ["Ti", 0.735, 0.7018, 0.2394], ["O", 0.2387, 0.6527, 0.8555], ["Ti", 0.1812, 0.371, 0.9492], ["O", 0.9818, 0.3403, 0.9793], ["Ti", 0.3121, 0.6563, 0.4913], ["O", 0.7673, 0.5673, 0.8712], ["Ti", 0.789, 0.9198, 0.3841], ["Ti", 0.6462, 0.6395, 0.9453], ["O", 0.0166, 0.7742, 0.4915], ["O", 0.1679, 0.7722, 0.0514], ["O", 0.2144, 0.6305, 0.6208], ["O", 0.7421, 0.8839, 0.23], ["Ti", 0.0023, 0.5742, 0.1132], ["Ti", 0.2368, 0.4885, 0.2658], ["O", 0.1661, 0.973, 0.8687], ["O", 0.7859, 0.0727, 0.995], ["O", 0.8605, 0.8497, 0.9445], ["O", 0.8493, 0.3266, 0.3569], ["O", 0.1436, 0.4677, 0.0885], ["Ti", 0.8587, 0.2183, 0.0153], ["O", 0.1172, 0.4427, 0.8043], ["O", 0.4335, 0.0892, 0.2106], ["O", 0.1048, 0.6105, 0.2482], ["O", 0.7156, 0.2072, 0.6106], ["O", 0.25, 0.5177, 0.415], ["O", 0.5629, 0.9122, 0.6917], ["O", 0.697, 0.72, 0.0766], ["O", 0.8281, 0.7826, 0.6921], ["O", 0.3466, 0.0398, 0.6982], ["O", 0.5281, 0.1086, 0.4891], ["O", 0.9014, 0.6811, 0.1927], ["Sc", 0.9356, 0.1344, 0.3353], ["Ti", 0.1276, 0.6106, 0.7484], ["Ti", 0.5149, 0.9027, 0.8557], ["O", 0.6843, 0.5337, 0.2399], ["O", 0.3392, 0.1044, 0.9681], ["O", 0.8401, 0.4375, 0.5803], ["O", 0.5631, 0.9307, 0.0137], ["O", 0.8183, 0.7407, 0.3872], ["O", 0.0637, 0.7722, 0.7905], ["Sc", 0.9904, 0.861, 0.6395], ["Ti", 0.2083, 0.8026, 0.9048], ["Ti", 0.4924, 0.3829, 0.9599], ["Ti", 0.7221, 0.9023, 0.6503], ["O", 0.9382, 0.9603, 0.3565], ["O", 0.3877, 0.4217, 0.2422], ["O", 0.7699, 0.0303, 0.7554], ["O", 0.9573, 0.2761, 0.7305], ["O", 0.7516, 0.2929, 0.1193], ["O", 0.6005, 0.761, 0.8551], ["O", 0.3181, 0.2172, 0.3546], ["O", 0.6708, 0.6427, 0.564], ["O", 0.4621, 0.5917, 0.4343], ["O", 0.1741, 0.2544, 0.0693], ["Sc", 0.4408, 0.964, 0.5566], ["Sc", 0.4631, 0.2622, 0.2463], ["Sc", 0.8456, 0.6179, 0.5672], ["Ti", 0.1717, 0.0998, 0.998], ["O", 0.3334, 0.3982, 0.9374], ["O", 0.1599, 0.9212, 0.602], ["O", 0.5409, 0.5329, 0.9986], ["O", 0.511, 0.2898, 0.0779], ["O", 0.7546, 0.091, 0.3783], ["O", 0.9723, 0.2098, 0.4909], ["Sc", 0.3919, 0.1689, 0.8213], ["Sc", 0.1337, 0.9092, 0.419], ["O", 0.0844, 0.824, 0.2711], ["O", 0.9794, 0.5868, 0.9554], ["Sc", 0.9055, 0.4303, 0.8451], ["Ti", 0.2301, 0.759, 0.2099], ["Ti", 0.9903, 0.7029, 0.341], ["Ti", 0.046, 0.3297, 0.1563], ["O", 0.954, 0.2008, 0.1717], ["O", 0.5387, 0.072, 0.8386], ["O", 0.9548, 0.5551, 0.4282], ["O", 0.784, 0.2875, 0.882]]}, "structure_after_r2scan": {"lattice_angstrom": [[11.29, -0.061, 0.074], [-0.061, 11.45, 0.171], [0.074, 0.171, 11.351]], "sites_fractional": [["O", 0.0008, 0.0247, 0.7163], ["Sc", 0.4931, 0.5685, 0.2687], ["Sc", 0.8953, 0.7065, 0.8553], ["Sc", 0.1631, 0.2414, 0.4482], ["Ti", 0.1075, 0.3045, 0.7039], ["O", 0.1249, 0.0902, 0.3589], ["O", 0.3142, 0.9739, 0.4167], ["O", 0.1762, 0.1767, 0.6204], ["Ti", 0.7523, 0.3828, 0.245], ["O", 0.3441, 0.8622, 0.1938], ["O", 0.3664, 0.8644, 0.9071], ["Ti", 0.6561, 0.1861, 0.4529], ["Sc", 0.6667, 0.1877, 0.7892], ["O", 0.0979, 0.3793, 0.5557], ["O", 0.6156, 0.3002, 0.3316], ["O", 0.118, 0.3518, 0.2996], ["O", 0.2018, 0.2393, 0.8359], ["O", 0.2091, 0.0364, 0.1376], ["O", 0.4284, 0.7757, 0.5453], ["Sc", 0.8841, 0.1326, 0.6266], ["Ti", 0.5699, 0.7137, 0.4828], ["Ti", 0.1791, 0.0305, 0.7053], ["Sc", 0.7297, 0.9079, 0.055], ["Sc", 0.4028, 0.9834, 0.0782], ["O", 0.5216, 0.2996, 0.8162], ["O", 0.6559, 0.8714, 0.4953], ["Ti", 0.9415, 0.3974, 0.4835], ["O", 0.2449, 0.7524, 0.394], ["O", 0.9232, 0.449, 0.1732], ["Sc", 0.9176, 0.0055, 0.8796], ["O", 0.007, 0.1186, 0.9696], ["Ti", 0.2894, 0.0737, 0.2941], ["O", 0.8471, 0.9648, 0.5573], ["O", 0.3327, 0.625, 0.2094], ["O", 0.5902, 0.7197, 0.315], ["O", 0.9545, 0.5893, 0.7215], ["Ti", 0.7378, 0.7007, 0.24], ["O", 0.2375, 0.6568, 0.8573], ["Ti", 0.1813, 0.3764, 0.9464], ["O", 0.9782, 0.3436, 0.9794], ["Ti", 0.3121, 0.6535, 0.4924], ["O", 0.7683, 0.5704, 0.8783], ["Ti", 0.788, 0.9161, 0.3837], ["Ti", 0.6457, 0.6426, 0.9477], ["O", 0.0136, 0.7688, 0.4938], ["O", 0.1644, 0.7693, 0.052], ["O", 0.212, 0.6298, 0.6227], ["O", 0.7447, 0.8812, 0.2293], ["Ti", 0.0063, 0.5746, 0.1133], ["Ti", 0.2378, 0.4882, 0.2695], ["O", 0.163, 0.9748, 0.8689], ["O", 0.7872, 0.0733, 0.996], ["O", 0.8628, 0.8527, 0.9451], ["O", 0.8429, 0.3307, 0.3648], ["O", 0.1438, 0.4685, 0.0868], ["Ti", 0.856, 0.2207, 0.0154], ["O", 0.1109, 0.4446, 0.8025], ["O", 0.4329, 0.0922, 0.2095], ["O", 0.1069, 0.6077, 0.2487], ["O", 0.7158, 0.2048, 0.6052], ["O", 0.2498, 0.5151, 0.4179], ["O", 0.56, 0.9152, 0.6887], ["O", 0.6945, 0.7207, 0.0789], ["O", 0.8262, 0.7829, 0.6954], ["O", 0.3455, 0.0384, 0.6929], ["O", 0.5296, 0.1028, 0.4837], ["O", 0.9031, 0.678, 0.1939], ["Sc", 0.9384, 0.1288, 0.3361], ["Ti", 0.1256, 0.6144, 0.7527], ["Ti", 0.5152, 0.9052, 0.8547], ["O", 0.6851, 0.5332, 0.2406], ["O", 0.338, 0.106, 0.9635], ["O", 0.8434, 0.4378, 0.5934], ["O", 0.5622, 0.9339, 0.0117], ["O", 0.8205, 0.739, 0.387], ["O", 0.0635, 0.7744, 0.7906], ["Sc", 0.9877, 0.861, 0.6378], ["Ti", 0.2062, 0.8045, 0.9053], ["Ti", 0.4901, 0.3859, 0.9516], ["Ti", 0.7219, 0.9032, 0.6543], ["O", 0.9406, 0.9557, 0.3584], ["O", 0.3904, 0.4222, 0.2477], ["O", 0.7698, 0.0309, 0.757], ["O", 0.9593, 0.2676, 0.7316], ["O", 0.7508, 0.2952, 0.1185], ["O", 0.6077, 0.7685, 0.8565], ["O", 0.3174, 0.2174, 0.3556], ["O", 0.6719, 0.6351, 0.5684], ["O", 0.4623, 0.5872, 0.4415], ["O", 0.1745, 0.2571, 0.0674], ["Sc", 0.4378, 0.9605, 0.5544], ["Sc", 0.4635, 0.2635, 0.2433], ["Sc", 0.8479, 0.6179, 0.5706], ["Ti", 0.1722, 0.1043, 0.9991], ["O", 0.3324, 0.4118, 0.9307], ["O", 0.1586, 0.9203, 0.5982], ["O", 0.5393, 0.5334, 0.994], ["O", 0.503, 0.2927, 0.0716], ["O", 0.7562, 0.0869, 0.3745], ["O", 0.9722, 0.2084, 0.4879], ["Sc", 0.3912, 0.1686, 0.8123], ["Sc", 0.1337, 0.9054, 0.4161], ["O", 0.0857, 0.8205, 0.2708], ["O", 0.9841, 0.5897, 0.9556], ["Sc", 0.9038, 0.4332, 0.8424], ["Ti", 0.2329, 0.7559, 0.2086], ["Ti", 0.9906, 0.6999, 0.3419], ["Ti", 0.0468, 0.33, 0.1557], ["O", 0.9515, 0.2024, 0.174], ["O", 0.537, 0.074, 0.833], ["O", 0.953, 0.5525, 0.4304], ["O", 0.7824, 0.2897, 0.8795]]}, "run_times": ["r²SCAN and HSE06 on the channel in our DFT code, 2 runs (3 to 12 atoms): 22 to 28 s each on 16 vCPUs (AMD EPYC, Intel Xeon).", "melt, quench and vibrations of the glass with PET-MAD, 6 runs (112 atoms): 1,436 to 2,249 s each on 4 vCPUs (AMD EPYC, Intel Xeon).", "r²SCAN relaxation of the glass in our DFT code, 6 runs (112 atoms): 162 to 376 s each on 16 vCPUs (AMD EPYC, Intel Xeon).", "levels of the glass in our DFT code, once with HSE06 and twice with dielectric-dependent PBE0, 6 runs (112 atoms): 349 to 673 s each on 16 vCPUs (AMD EPYC, Intel Xeon).", "melt and quench of the film with PET-MAD, 16 runs (124 atoms): 1,989 to 2,573 s each on 4 vCPUs (AMD EPYC).", "relaxation of the sheet on the film with PET-MAD and D3, 16 runs (160 atoms): 402 to 742 s each on 4 vCPUs (AMD EPYC).", "r²SCAN+rVV10 relaxation of the stack in our DFT code, 16 runs (160 atoms): 51 to 169 s each on 16 vCPUs (AMD EPYC, Intel Xeon)."]}